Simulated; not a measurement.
{"material": "amorphous SiO₂/largely crystalline HfO₂ with an oxide layer of 75% Zr and 25% B", "family": "dipole layers between amorphous silica and largely crystalline hafnia", "design": {"dopant": "B", "codopant": "Zr", "share": 75}, "added_cations_1e14_per_cm2": {"B": 1.81, "Zr": 5.44}, "method": "Learned potentials made this structure. NEP89 quenched the two films, and PET-MAD relaxed them, and then, with every mass set to 25 u, melted the middle of the stack at 5000 K, held it at 3200 K for 4.5 ps, cooled it to 1400 K in 9 ps and then to 100 K, and relaxed it. r²SCAN at 500 eV (PAW, Γ point, dipole correction) then relaxed it for up to 12 steps, towards 0.12 eV/Å. Atoms tagged 0 stayed where the potentials put them, and those tagged 2 moved as one body. The undoped stacks' and crystalline oxides' values were calculated beforehand in the DFT code, with the same PAW files. A threshold shift is the vacuum step of a blank, which is the same stack with a layer of HfO₂, less this stack's.", "check_against_measurements": "This method missed its check: for six elements, differences between mean shifts were 0.32 V off, where 0.25 was allowed and predicting no change gives 0.44. That supports a large change's direction, and not its size. The other quantities are unchecked. No measured shift was compared for B. No measured shift was compared for Zr.", "limits": "There is no silicon channel, gate metal or fixed charge, and the layer was put at the interface by hand. The potentials have no explicit long-range electrostatics. PET-MAD's energies favour large dipoles more than r²SCAN's do, so it probably exaggerates differences between layers. The slab's free faces can set its gap. The melt's height is fixed by an assumed volume for each oxide, which the added thickness mostly repeats.", "note": "This is one small glass. Its step scatters from glass to glass by 0.6 to 1.2 V, depending on the layer, so only the mean of many is a prediction. A state's shares are as the DFT code divides it among the atoms, and another division would give other shares.", "zero_of_the_shifts": "The blank only adds HfO₂ to HfO₂, which should shift nothing, yet its vacuum step lies 0.26 ± 0.05 V from that of the stack with no layer, for an unknown cause. So the zero of these shifts is unsure by about that much, and those from the blank were mostly more negative than the measured ones. This layer's mean shift is negative from the blank and positive from the stack with no layer, so the calculation doesn't show which way it moves a threshold.", "threshold_shift_of_all_cells_V": {"mean": -0.106, "standard_error": 0.074, "cells": 128, "mean_from_the_stack_with_no_layer": 0.158}, "r2SCAN": {"vacuum_step_hafnia_less_silica_eV": -0.6, "slab_gap_eV": 3.466, "highest_filled_state_shares": {"O": 0.95, "Si": 0.0, "Hf": 0.04, "B": 0.0, "Zr": 0.0}, "lowest_empty_state_shares": {"O": 0.3, "Si": 0.01, "Hf": 0.02, "B": 0.02, "Zr": 0.64}, "threshold_shift_V": -0.993, "largest_force_left_eV_per_angstrom": 0.113, "dopants": {"B": {"effective_coordination_number": 2.97, "oxygen_bond_angstrom": 1.379, "share_of_its_oxygens_on_Si": 0.17, "share_of_its_oxygens_on_Hf": 0.5}, "Zr": {"effective_coordination_number": 5.11, "oxygen_bond_angstrom": 2.072, "share_of_its_oxygens_on_Si": 0.07, "share_of_its_oxygens_on_Hf": 0.85}}, "Si_O_Si_bridges": 45, "oxygens_on_one_Si": 6, "O_O_bonds": 0}, "structure_from_the_learned_potentials": {"cell_angstrom": [10.5, 10.5, 29.0], "elements": "O O O Si O Si O Si O O O Si Si O Si O Si O O Si O O O Si Si O O O Si Si O Si O Si O Si O Si O Si O O Si O Si O O O O Si O O O O O O O O O O Si O Si O Si O O O O O Si O O O O O Hf O Hf Hf Hf Hf O O O O Hf O O Hf O O Hf O O Hf O O Hf O O O Hf O O O O Hf O Hf Hf O O O Hf O Hf O Hf O Hf O O Hf O O O O O O O O O O Hf Hf O Hf O Hf O O Hf O O O B O Zr O Zr O B O O O O O Zr O Zr O O O Zr Zr O", "tags": "00010110010111000001011011011100011010101001101101001010110000110101000111112111221121212222221222112111212122122211121211122221211211212212211211111111111111111111111", "positions_angstrom": [[5.747, 2.725, 7.614], [1.735, 3.892, 5.646], [0.318, 4.396, 7.792], [6.219, 3.119, 9.121], [6.294, 5.914, 7.474], [5.949, 4.144, 11.829], [1.146, 3.98, 10.354], [0.259, 4.372, 6.165], [9.318, 0.576, 5.384], [9.653, 4.104, 15.934], [5.131, 6.697, 5.378], [9.622, 9.704, 10.672], [0.391, 5.012, 9.328], [1.828, 0.483, 12.794], [8.843, 1.992, 6.044], [10.344, 5.91, 5.761], [7.461, 5.685, 8.576], [9.013, 8.357, 6.024], [1.593, 8.544, 7.748], [6.586, 9.045, 11.056], [6.5, 4.325, 5.423], [5.582, 8.932, 9.8], [9.933, 9.992, 12.31], [5.953, 2.95, 6.025], [1.476, 8.012, 9.272], [6.19, 7.912, 12.146], [3.918, 0.04, 8.611], [9.519, 5.226, 10.187], [8.373, 5.909, 11.131], [4.195, 8.942, 8.978], [9.634, 3.344, 5.554], [9.035, 6.769, 6.226], [1.346, 0.962, 8.416], [0.936, 3.511, 11.903], [4.115, 1.169, 11.485], [6.416, 5.857, 5.845], [0.288, 8.72, 10.133], [2.049, 9.017, 6.265], [6.304, 1.67, 9.86], [10.226, 0.905, 8.447], [7.348, 6.5, 9.975], [4.352, 7.884, 7.717], [3.193, 3.701, 6.374], [1.202, 6.418, 9.264], [3.075, 1.518, 12.679], [0.735, 9.336, 5.408], [2.94, 8.396, 9.887], [4.803, 4.7, 12.799], [9.304, 1.963, 7.613], [5.746, 1.349, 11.368], [8.743, 6.346, 7.798], [9.842, 10.011, 7.72], [2.198, 0.318, 19.828], [4.4, 3.028, 5.46], [8.15, 9.068, 10.578], [3.531, 5.275, 6.855], [5.415, 4.028, 10.251], [2.433, 3.036, 12.428], [7.236, 1.981, 5.709], [2.794, 10.474, 6.373], [9.833, 9.723, 6.12], [7.792, 6.409, 5.27], [0.234, 0.859, 12.913], [0.026, 2.161, 11.973], [3.943, 6.858, 6.481], [9.709, 0.659, 9.961], [7.516, 4.09, 8.893], [9.109, 6.936, 12.148], [2.828, 7.73, 5.667], [3.059, 2.506, 7.496], [2.815, 0.906, 7.725], [6.4, 10.462, 11.836], [2.341, 8.083, 20.048], [3.943, 8.142, 18.047], [2.322, 5.58, 19.758], [5.668, 5.378, 19.36], [0.549, 5.57, 23.299], [5.226, 3.839, 15.646], [9.57, 3.99, 17.922], [0.531, 1.512, 19.523], [2.3, 8.234, 22.194], [7.548, 5.571, 23.299], [8.622, 9.592, 16.58], [2.28, 2.868, 20.06], [7.55, 6.823, 21.716], [9.025, 1.783, 17.543], [9.298, 8.234, 22.197], [5.841, 7.807, 20.108], [7.547, 4.099, 21.912], [5.796, 2.983, 22.201], [0.548, 9.349, 21.912], [9.297, 4.423, 23.726], [7.55, 0.318, 23.305], [7.546, 1.572, 21.724], [0.756, 0.185, 17.688], [0.549, 0.317, 23.306], [5.803, 9.671, 23.727], [2.299, 4.421, 23.729], [9.937, 0.558, 16.243], [5.797, 2.417, 20.066], [7.551, 9.352, 21.908], [7.558, 3.92, 18.308], [7.412, 6.388, 19.683], [6.215, 6.121, 16.615], [5.794, 1.615, 23.678], [0.826, 2.904, 18.018], [2.297, 6.863, 23.667], [0.492, 6.66, 19.537], [5.798, 6.866, 23.669], [4.047, 5.57, 23.297], [7.488, 7.548, 16.148], [4.045, 4.097, 21.909], [9.296, 9.669, 23.73], [9.3, 1.613, 23.678], [3.9, 1.698, 19.617], [0.656, 5.484, 17.727], [3.886, 3.773, 14.313], [2.296, 1.611, 23.68], [5.674, 4.108, 17.547], [5.796, 4.425, 23.723], [2.279, 9.353, 18.45], [9.175, 6.743, 15.239], [4.029, 0.228, 18.183], [2.296, 2.98, 22.204], [0.548, 6.822, 21.714], [4.049, 6.823, 21.714], [2.301, 9.668, 23.725], [9.426, 0.31, 19.826], [9.301, 6.864, 23.671], [9.262, 7.916, 20.166], [7.129, 10.317, 18.943], [0.548, 1.57, 21.722], [9.389, 2.851, 19.984], [0.468, 8.257, 18.286], [9.296, 2.982, 22.203], [4.133, 6.766, 19.556], [4.045, 1.571, 21.722], [5.801, 8.234, 22.195], [2.276, 4.525, 15.288], [4.051, 0.318, 23.305], [4.053, 9.35, 21.911], [9.297, 5.501, 19.45], [7.667, 1.836, 19.301], [0.548, 4.097, 21.912], [0.384, 4.564, 12.997], [3.832, 5.655, 17.514], [1.364, 8.242, 15.091], [7.482, 8.322, 14.097], [9.554, 8.02, 13.752], [0.392, 9.233, 15.052], [5.86, 10.477, 17.475], [2.498, 8.222, 15.84], [6.262, 7.854, 13.52], [6.221, 2.585, 12.296], [10.176, 1.199, 14.373], [3.971, 3.091, 18.128], [5.29, 7.337, 14.3], [3.82, 1.786, 14.078], [0.402, 5.17, 14.912], [1.01, 7.17, 14.238], [4.387, 7.254, 16.216], [7.403, 4.89, 11.951], [7.872, 7.58, 18.111], [6.282, 1.874, 17.491], [9.109, 9.245, 18.671], [2.319, 4.315, 18.23], [5.838, 8.804, 16.315]]}, "structure_after_r2SCAN": {"cell_angstrom": [10.5, 10.5, 29.0], "elements": "O O O Si O Si O Si O O O Si Si O Si O Si O O Si O O O Si Si O O O Si Si O Si O Si O Si O Si O Si O O Si O Si O O O O Si O O O O O O O O O O Si O Si O Si O O O O O Si O O O O O Hf O Hf Hf Hf Hf O O O O Hf O O Hf O O Hf O O Hf O O Hf O O O Hf O O O O Hf O Hf Hf O O O Hf O Hf O Hf O Hf O O Hf O O O O O O O O O O Hf Hf O Hf O Hf O O Hf O O O B O Zr O Zr O B O O O O O Zr O Zr O O O Zr Zr O", "tags": "00010110010111000001011011011100011010101001101101001010110000110101000111112111221121212222221222112111212122122211121211122221211211212212211211111111111111111111111", "positions_angstrom": [[5.747, 2.725, 7.614], [1.735, 3.892, 5.646], [0.318, 4.396, 7.792], [6.246, 3.103, 9.111], [6.294, 5.914, 7.474], [5.963, 4.114, 11.803], [1.298, 4.005, 10.318], [0.259, 4.372, 6.165], [9.318, 0.576, 5.384], [9.801, 3.936, 15.704], [5.131, 6.697, 5.378], [9.664, 9.69, 10.614], [0.451, 4.985, 9.327], [1.901, 0.336, 12.518], [8.843, 1.992, 6.044], [10.344, 5.91, 5.761], [7.461, 5.685, 8.576], [9.013, 8.357, 6.024], [1.593, 8.544, 7.748], [6.697, 9.035, 10.956], [6.5, 4.325, 5.423], [5.637, 8.968, 9.744], [9.958, 9.98, 12.235], [5.953, 2.95, 6.025], [1.525, 7.998, 9.267], [6.339, 7.881, 12.014], [3.918, 0.04, 8.611], [9.552, 5.099, 10.149], [8.436, 5.821, 11.092], [4.223, 8.951, 8.97], [9.634, 3.344, 5.554], [9.035, 6.769, 6.226], [1.346, 0.962, 8.416], [1.151, 3.48, 11.858], [4.253, 0.968, 11.342], [6.416, 5.857, 5.845], [0.365, 8.74, 10.119], [2.049, 9.017, 6.265], [6.432, 1.662, 9.829], [10.226, 0.905, 8.447], [7.394, 6.468, 9.982], [4.352, 7.884, 7.717], [3.193, 3.701, 6.374], [1.21, 6.42, 9.25], [3.188, 1.32, 12.51], [0.735, 9.336, 5.408], [2.99, 8.368, 9.88], [4.819, 4.686, 12.754], [9.304, 1.963, 7.613], [5.86, 1.285, 11.313], [8.743, 6.346, 7.798], [9.842, 10.011, 7.72], [2.589, 0.057, 19.445], [4.4, 3.028, 5.46], [8.232, 9.007, 10.419], [3.531, 5.275, 6.855], [5.415, 3.981, 10.233], [2.637, 2.866, 12.268], [7.236, 1.981, 5.709], [2.794, 10.474, 6.373], [9.833, 9.723, 6.12], [7.792, 6.409, 5.27], [0.352, 0.824, 12.74], [0.169, 2.172, 11.861], [3.943, 6.858, 6.481], [9.713, 0.666, 9.95], [7.516, 4.09, 8.893], [9.263, 6.845, 12.029], [2.828, 7.73, 5.667], [3.059, 2.506, 7.496], [2.815, 0.906, 7.725], [6.604, 10.441, 11.777], [2.664, 7.819, 19.708], [4.295, 7.895, 17.799], [2.645, 5.299, 19.324], [5.924, 5.059, 19.08], [0.929, 5.29, 22.967], [5.548, 3.558, 15.346], [9.888, 3.768, 17.691], [0.913, 1.263, 19.216], [2.68, 7.954, 21.862], [7.928, 5.29, 22.967], [8.852, 9.443, 16.325], [2.639, 2.581, 19.73], [7.93, 6.543, 21.384], [9.309, 1.63, 17.316], [9.678, 7.954, 21.865], [6.229, 7.465, 19.775], [7.927, 3.819, 21.579], [6.176, 2.703, 21.869], [0.928, 9.069, 21.58], [9.677, 4.142, 23.394], [7.93, 0.038, 22.973], [7.926, 1.292, 21.392], [1.026, -0.038, 17.425], [0.929, 0.037, 22.974], [6.183, 9.391, 23.395], [2.679, 4.14, 23.397], [10.2, 0.398, 16.022], [6.154, 2.177, 19.749], [7.931, 9.071, 21.576], [7.894, 3.89, 18.134], [7.742, 5.989, 19.361], [6.527, 5.865, 16.348], [6.174, 1.335, 23.346], [1.148, 2.674, 17.698], [2.677, 6.583, 23.335], [0.883, 6.437, 19.212], [6.178, 6.586, 23.337], [4.427, 5.29, 22.965], [7.756, 7.309, 15.953], [4.425, 3.817, 21.577], [9.676, 9.389, 23.398], [9.68, 1.333, 23.346], [4.258, 1.438, 19.275], [0.956, 5.292, 17.26], [4.074, 3.494, 14.194], [2.676, 1.33, 23.348], [6.033, 3.859, 17.25], [6.176, 4.145, 23.391], [2.634, 9.09, 18.072], [9.486, 6.591, 15.068], [4.467, 0.001, 17.808], [2.676, 2.7, 21.872], [0.928, 6.542, 21.382], [4.429, 6.543, 21.382], [2.681, 9.388, 23.392], [9.772, 0.066, 19.533], [9.681, 6.584, 23.339], [9.698, 7.679, 19.853], [7.464, 10.11, 18.636], [0.928, 1.29, 21.39], [9.756, 2.603, 19.69], [0.818, 8.014, 17.928], [9.676, 2.702, 21.871], [4.474, 6.486, 19.256], [4.426, 1.291, 21.39], [6.181, 7.954, 21.863], [2.55, 4.157, 15.342], [4.431, 0.038, 22.973], [4.433, 9.07, 21.579], [9.736, 5.252, 19.193], [8.027, 1.572, 19.076], [0.928, 3.817, 21.58], [0.744, 4.518, 13.01], [4.181, 5.442, 17.166], [1.647, 8.182, 14.975], [7.751, 8.135, 13.92], [9.848, 7.872, 13.622], [0.667, 9.158, 14.851], [6.305, 10.346, 17.095], [2.772, 8.244, 15.755], [6.51, 7.738, 13.363], [6.186, 2.543, 12.282], [10.431, 1.177, 14.229], [4.31, 2.848, 17.795], [5.542, 7.19, 14.119], [3.902, 1.502, 13.935], [0.686, 5.056, 15.0], [1.335, 7.059, 14.199], [4.663, 7.065, 15.981], [7.44, 4.824, 11.913], [8.258, 7.278, 17.86], [6.696, 1.767, 17.2], [9.471, 8.993, 18.397], [2.667, 4.054, 17.754], [6.148, 8.566, 16.124]]}, "run_times": ["melt and quench of 2 cells with the learned potential PET-MAD, 64 runs (167 atoms): 2,121 to 6,222 s each on 4 vCPUs (AMD EPYC, Intel Xeon).", "r²SCAN relaxation, 128 runs (167 atoms): 126 to 1,137 s each on 16 vCPUs (AMD EPYC, Intel Xeon).", "HSE06 single point, 4 runs (167 atoms): 639 to 1,405 s each on 16 vCPUs (AMD EPYC, Intel Xeon)."]}